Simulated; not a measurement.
{"formula": "Ba2InUO6", "space_group": "I4/m", "property": "altermagnetism and spin splitting", "method": {"name": "r²SCAN+U (U = 1 eV on uranium)", "program": "dft", "known_error": "Its classing of a given order agreed with a second analysis for all 137 antiferromagnets in our tests, so it is as sure as the calculated order and structure."}, "notes": ["The values leave out spin–orbit coupling.", "The remaining notes are on the crystal's structure and ground state.", "The moments on uranium are the spins alone, without the orbital moment, which opposes the spin and is usually as large or larger. The real moments on uranium, and their order, may be quite different, or they may vanish.", "In our tests on UO₂, CeO₂ and CeF₃, the gap in r²SCAN+U was about 1 to 3 eV too narrow (against the measured gaps in Chen and Kaltsoyannis, J. Phys. Chem. C 126, 11426, 2022; Lukens et al., Chemical Science, 2023; and Itoh et al., Journal of Luminescence, 2009).", "With spin–orbit coupling a gap in r²SCAN+U is usually too narrow, so it needn't be nearer the real one than the gap without.", "r²SCAN+U can choose the wrong magnetic order, or give one to a crystal that really has none."], "structure": {"cell": {"a": 6.041, "c": 8.636}, "sites": [["Ba", "4d", 0, 0.5, 0.25], ["In", "2a", 0, 0, 0], ["U", "2b", 0, 0, 0.5], ["O", "4e", 0, 0, 0.2516], ["O", "8h", 0.2144, 0.2888, 0]], "relaxed_in": "r²SCAN+U (U = 1 eV on uranium)", "starting_structure": "a calculated one from the Alexandria database"}, "values": {"is_altermagnet": false, "largest_spin_moment_within_a_sphere_μB": 0.89}, "ground_state": {"method": "r²SCAN+U", "program": "dft", "energy_above_hull_meV_per_atom": 0, "magnetic_order": "antiferromagnetic"}, "notes_on_the_results": {"notes": ["In the calculated order, spins are parallel out to 6.04 Å, and opposed in all of the U–U pairs at 6.07 Å and in none at 8.54 Å. The real crystal's pattern can be another.", "It isn't an altermagnet, since a translation takes one spin's atoms to the other's, which makes the two spins' bands the same at every k-point. None of the orders that were searched is one."]}}